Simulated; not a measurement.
{"formula": "NaInP2S7", "space_group": "C2", "property": "relaxed structure and formation energy", "method": {"name": "r²SCAN", "program": "dft", "known_error": "On compounds other than oxides and halides in our tests, it missed measured formation enthalpies by 0.06 eV per atom and volumes by 1.6% on average. Its competing phases and elements may have used any of our builds. Put on one zero, their energies agreed within 0.13 meV per atom in nine of ten, but about one magnetic run in fifty ended in another state."}, "notes": ["The hull is built from a list of measured and predicted phases of these elements, in the same method. Most of those were relaxed by a learned potential and then loosely by DFT, which in a few left the potential's cell as it was.", "A label such as S1 counts that element's sites, in the structure's order.", "Our list of phases has no other structure of this formula, so none was compared.", "The gap in r²SCAN is typically 20 to 30% too narrow, by our tests."], "caution": "Some of these results are doubtful; see the notes after them.", "structure": {"cell": {"a": 8.86, "b": 10.072, "c": 6.517, "beta": 102.92}, "sites": [["Na", "2a", 0, 0, 0], ["In", "2b", 0, 0.6559, 0.5], ["P", "4c", 0.2035, -0.0047, 0.5828], ["S", "2b", 0, 0.1168, 0.5], ["S", "4c", 0.2103, 0.4634, 0.6736], ["S", "4c", 0.155, 0.6182, 0.2156], ["S", "4c", 0.1642, 0.833, 0.7501]], "relaxed_in": "r²SCAN", "before_relaxation": {"source": "a calculated one from the Open Quantum Materials Database", "space_group": "C2", "cell": {"a": 8.792, "b": 10.139, "c": 6.232, "beta": 100.12}, "sites": [["Na", "2a", 0, 0, 0], ["In", "2b", 0, 0.5783, 0.5], ["P", "4c", 0.2048, 0.2426, 0.5905], ["S", "2b", 0, 0.1232, 0.5], ["S", "4c", 0.1627, 0.406, 0.7618], ["S", "4c", 0.1683, 0.6157, 0.1973], ["S", "4c", 0.1995, 0.7678, 0.6779]]}}, "values": {"formation_energy_eV_per_atom": -0.579, "energy_above_hull_meV_per_atom": 20, "cohesive_energy_eV_per_atom": 3.39, "band_gap_eV": 2.34, "gap_is_direct": false, "least_direct_gap_eV": 2.38, "density_g_per_cm3": 2.48, "volume_Å3_per_atom": 25.77, "magnetic_order": "none", "dimensions_of_bonding": 3, "is_polar": true, "nearest_neighbours_Å": {"P–S": 2.01, "In–S": 2.57, "Na–S": 2.94}, "neighbours": {"Na": "6 S (2 at 2.94, 2 at 2.97 and 2 at 3.46 Å) [2 more S at 3.83 Å]", "In": "6 S (2 at 2.57, 2 at 2.63 and 2 at 2.75 Å) [InS₆ octahedron, angles 77 to 104°]", "P": "4 S at 2.01 to 2.15 Å", "S1": "2 P at 2.15 Å (110° apart) and 2 Na at 3.46 Å", "S2 and S4": "1 P at 2.01 to 2.04 Å, 1 In at 2.63 to 2.75 Å and 1 Na at 2.94 to 2.97 Å", "S3": "1 P at 2.02 Å and 1 In at 2.57 Å (P–S–In 89°)"}, "shortest_distances_of_other_pairs_Å": {"Na–P": 3.58}, "lowest_mixture_of_other_formulas": [{"formula": "NaInP2S6", "space_group": "Fdd2", "share_of_atoms": 0.909, "formation_energy_eV_per_atom": -0.659, "structure_is_by_analogy": true}, {"formula": "S", "share_of_atoms": 0.091}], "energy_above_that_mixture_meV_per_atom": 20}, "notes_on_the_results": {"notes": ["DFT reaches this structure both by itself and after a learned potential has taken the relaxation's first steps. No distortion of lower symmetry was looked for, except any that an order of spins or orbitals brings, so the crystal may be unstable against one.", "The crystal's relaxation moved far from the starting structure.", "Through its 6 S, Na shares edges with 4 P, and corners with 2 Na (Na–S–Na 140°) and 4 In. Through its 6 S, In shares edges with 2 P, and corners with 4 Na and 2 P. Through its 4 S, P shares edges with 2 Na and 1 In, and corners with 1 In and 1 P (P–S–P 110°).", "The formation energy is relative to bcc Na, tetragonal In, black P (measured enthalpies usually start from red P or else from white P, which lies higher) and orthorhombic S₈.", "No moments survive from a start with parallel spins.", "The band gap is indirect, from Γ to the zone-boundary point k = (0, 0, 0.5). The least direct gap lies at Γ. Here k is in the reciprocal axes of the conventional cell."]}, "run_times": {"relaxation_and_ground_state": ["The learned potential PET-MAD, first guess at the structure, which DFT may not use (11 atoms): 12 s on 4 vCPUs (AMD EPYC).", "r²SCAN single point, 3 runs (11 atoms): from 9 s (36 k-points, spin-polarised) to 12 s (147 k-points) on 4 vCPUs (AMD EPYC), summing to 31 s.", "r²SCAN relaxation, 2 runs (11 atoms): 16 s (36 k-points, 8 steps) and 19 s (24 k-points, 15 steps) on 4 vCPUs (AMD EPYC).", "r²SCAN single point with band energies (11 atoms, 36 k-points, bands at 90 k-points): 13 s on 16 vCPUs (Intel Xeon).", "r²SCAN single point with band energies (11 atoms, 36 k-points, bands at 10 k-points): 17 s on 4 vCPUs (Intel Xeon).", "Together these used 9.8 vCPU-minutes."]}}